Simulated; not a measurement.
{"film": "amorphous SiO₂ of ordinary density, built by bond switching", "gas": "NO", "method": "Plane-wave PAW DFT in VASP 6.6.1, at Γ, in fixed periodic cells with one neutral molecule or atom of the gas. The learned potential PET-MAD-S 1.6, with D3, proposed the sites and paths, and chose the optimiser's steps. It knows no spin, so it was shown N₂ in place of NO. The search can therefore miss places where NO takes an electron from the film or reacts with it. Any structure here was then relaxed on r²SCAN+rVV10's own forces, with a cutoff of 400 eV and VASP's standard PAW datasets for most non-metals. Those settings also gave the vibrations, and leave multiple bonds such as N₂'s about 1% too long. Energies are single points at those structures, with more accurate datasets and a cutoff of 600 eV, in r²SCAN+rVV10, rev-vdW-DF2, PBE0-D3(BJ) and r²SCAN. The last lacks long-range dispersion, and any of them may prefer another site or path than the first's. NO is held in its doublet, and DFT tried it both ways round at each proposed place. Energies have no zero-point or thermal term, unless they say so.", "cells": "The film is modelled by 5 periodic cells, with no surface, which were chosen from 12 for a low energy and a wide gap. Each was built from chosen groups, with no dangling bond, by Wooten, Winer and Weaire's bond switching on our own rough springs, at a chosen 2.2 g/cm³, so its chemistry is assumed, and a deposited film has more defects. The learned potential PET-MAD-S 1.6 then relaxed each, with or without a brief anneal, and kept whichever of 50 or more local disturbances lowered it, and r²SCAN+rVV10 relaxed it to zero stress. This case tried 5 of them, with their atoms relaxed again in VASP.", "check_against_measurements": "This case has no verdict of its own. r²SCAN+rVV10's medians, with zero-point energy, were compared with measurements by marks that were set beforehand. Plain, melt-quenched amorphous SiO₂ passes, against silica glass. For He, Ne, H₂, O₂, Ar and N₂ the barriers to diffusion are off by 0.11 eV (14%) on average, and the permeabilities, at 200 to 1,000 °C, by a factor of 5. With Kr too, the permeabilities' activation energies are off by 0.16 eV (19%). Ar's barriers are too high, and O₂'s and N₂'s too low. SiO₂ of ordinary density that was built by bond switching is too open: its permeabilities are about 30 times too high, and their activation energies just miss their mark of 25%. A looser set of four barriers to diffusion, whose real films may differ from these cells, is off by 44%, and misses its mark of 35%. He's in amorphous ZrSiO₄ is within 1%, and water's is too low by under 10% in SiO₂ and by about a quarter in porous SiCOH, but H₂'s in hydrogenated carbon is six times too high. Against membranes that probably have pores or defects, with no mark, the activation energies of He and H₂ in SiC:H are six to eight times too high, and in the most methylated SiCOH, He's is about 20% too high and CO₂'s a third of the measured one. So a deposited film may pass a gas far more easily than these cells do.", "known_errors": "These are of the barrier to permeation in r²SCAN+rVV10, with percentages of the values' mean size. A case's cells scatter by 0.42 eV (37%) on average, as a standard deviation, so a median of five is itself rough. In cells of 22 films, nearly all of light elements, eight k-points or single points in a second code (our DFT code) each moved it by under 0.01 eV (under 1%) on average. Relaxing at the final settings moved it by 0.02 eV (1%), mostly through one cell that fell by a fifth. In the learned potential, eight copies of the cell with one molecule lowered it by 0.04 eV (3%) on average, and by up to 0.12 eV, in the 20 that converged. A harder search from another seed gave the same value, to 0.03 eV, in 24 of 28 cells, a lower one in two, a higher one in one, and no path in one. ", "film_alone": {"atoms_in_a_cell": {"Si": 36, "O": 72}, "density_g_per_cm3": 2.24, "median_gap_at_Γ_eV": {"r²SCAN+rVV10": 6.28, "rev-vdW-DF2": 5.5, "PBE0-D3(BJ)": 8.31, "r²SCAN": 6.41}}, "definitions": "A cell's path is the lowest that was found on which the gas can go on without end, in any one direction, through the periodic film. A window is a narrow place between two voids, and a top is a maximum of the energy along a path. The barrier to permeation is the highest top's energy minus the free gas's, and is negative where the whole path lies below that. The barrier to diffusion is that top's energy minus the cell's lowest site's, for a gas that has come to equilibrium among the sites. The gas has to stay whole, with no new covalent bond, though it may bind to a metal's ion, and H₂O, NH₃, HF and H₂ to any cation. Nothing here includes pinholes, cracks, grain boundaries, pores wider than a cell or transport after a reaction, any of which can carry far more in a real film. The potential searched the windows, dropping any hop in which the gas reacts, and it alone shows that a path joins up. DFT converged those of its tops that could be the highest, and their rivals, and then relaxed to both sides of the highest. A ring is a loop of the film's bonds at that top. The gas is followed in straight lines from the top to the minima on both sides, and may cross the smallest ring well before or after the top, which counts only if that ring is still whole. A larger ring is also named if one was found around the gas at the top. A top's lowest vibration is taken for the one along the path, and is left out. The gas's vibrations are harmonic, with the film held. One whose force constant is negative or under 0.05 eV/Å² is listed as soft, and is raised to that wherever it's used. The film's strain energy is that of its atoms as they stand, with the gas taken away, minus the relaxed film's. Two of the film's atoms count as bonded up to 0.33 Å beyond their covalent radii's sum, but not a metal to a metal, Si or Ge, nor two cations that only share an edge. A bond is listed as broken or made only if their distance also changes by more than 0.5 Å.", "cells_with_a_value": 5, "doubts": ["Some of these results are doubtful; see the notes after them."], "median_barrier_to_permeation_eV": {"r²SCAN+rVV10": 0.37, "rev-vdW-DF2": 0.53, "PBE0-D3(BJ)": 0.57, "r²SCAN": 0.64}, "methods_with_dispersion_agree_on_that": {"on_the_sign": true, "spread_eV": 0.2, "as_a_percent_of_r²SCAN+rVV10's": 54}, "median_barrier_to_diffusion_eV": {"r²SCAN+rVV10": 0.73, "rev-vdW-DF2": 0.79, "PBE0-D3(BJ)": 0.82, "r²SCAN": 0.76}, "r²SCAN+rVV10's_medians_with_the_gas's_zero-point_energy_eV": {"permeation": 0.42, "diffusion": 0.75}, "rough_permeability": {"about": "By transition-state theory at each cell's highest top alone: (kT/h) × (q_top/q_gas) × exp(−E/kT) × L²/(3V) ÷ RT. E is the barrier to permeation with no zero-point energy, L the path's repeat and V the cell's volume. q_top is the partition function of the gas's vibrations there, less the lowest, and q_gas the free ideal gas's in a unit volume, both from the bottoms of their wells. Every method takes r²SCAN+rVV10's vibrations. For a dilute gas, the flux through a film is this times the difference in pressure, divided by the thickness. It leaves out other paths and tops, tunnelling, the film's own motion and any change in the film on heating. It's therefore uncertain by a power of ten at best, and by many where the barrier is high, the film is cold or the cells differ.", "median_log10_of_mol_per_m_s_Pa": {"25 °C": {"r²SCAN+rVV10": -22.8, "rev-vdW-DF2": -25.4, "PBE0-D3(BJ)": -26.0, "r²SCAN": -27.3}, "200 °C": {"r²SCAN+rVV10": -20.1, "rev-vdW-DF2": -21.8, "PBE0-D3(BJ)": -22.1, "r²SCAN": -23.0}, "400 °C": {"r²SCAN+rVV10": -18.7, "rev-vdW-DF2": -19.8, "PBE0-D3(BJ)": -20.1, "r²SCAN": -20.7}, "900 °C": {"r²SCAN+rVV10": -17.1, "rev-vdW-DF2": -17.8, "PBE0-D3(BJ)": -17.9, "r²SCAN": -18.3}}, "r²SCAN+rVV10's_in_each_cell": {"25 °C": [-16.1, -28.2, -22.8, -21.0, -27.2], "200 °C": [-15.5, -23.6, -20.1, -19.0, -22.8], "400 °C": [-15.2, -21.2, -18.7, -17.9, -20.6], "900 °C": [-14.7, -18.7, -17.1, -16.6, -18.2]}}, "by_cell": {"cell 1": {"search": "The potential tried 72 windows and relaxed 19 hops among 31 sites, in 16,370 force calls. The path repeats after 12.2 Å. DFT was run at 1 of its 3 tops, and at 1 of rival paths. It found a dip beside the highest, and so searched on beyond that.", "highest_top": {"energy_above_the_free_gas_eV": {"r²SCAN+rVV10": 0.04, "rev-vdW-DF2": 0.15, "PBE0-D3(BJ)": 0.13, "r²SCAN": 0.26}, "r²SCAN+rVV10": {"zero-point_energy_above_the_free_gas's_eV": 0.03, "gas's_wavenumbers_per_cm": [70, 90, 160, 220, 1990], "gas's_bonds_Å": [1.164], "nearest_contacts_Å": "O···O 2.63, N···O 2.66, O···O 2.82, O···O 2.97, N···O 3.14, O···O 3.14", "gas's_Bader_charge": -0.01, "gas's_share_of_its_free_spin": 0.97, "from_its_centre_to_the_untouched_film's_nearest_atom_Å": 2.48, "film's_largest_move_Å": "O 0.16", "film's_strain_energy_eV": 0.08, "film's_bonds_changed": "none", "gas's_atoms_from_its_centre_Å": "N 0.15 0.01 -0.60; O -0.14 -0.01 0.53", "film's_atoms_within_4_Å_of_that_centre": "O -2.09 1.57 -0.25; O 2.31 -1.28 0.27; O 0.13 -2.81 0.43; Si 1.72 -2.78 0.09; O 0.56 1.99 2.60; Si 3.08 -0.32 1.32; Si -1.68 2.68 -1.39; Si -2.70 1.76 1.25; O 2.21 -0.08 2.68; O 3.23 1.15 0.67; O -0.92 2.08 -2.70; O -2.68 0.50 2.30; Si -1.28 -3.42 -0.08; O -2.56 -2.64 0.55; O -0.68 3.74 -0.73; O -1.42 -3.29 -1.67"}}, "barrier_to_diffusion_eV": {"r²SCAN+rVV10": 0.39, "rev-vdW-DF2": 0.47, "PBE0-D3(BJ)": 0.43, "r²SCAN": 0.4}, "the_step_across_that_top_in_r²SCAN+rVV10": {"gas's_move_Å": 3.3, "film's_largest_move_Å": 0.1, "smallest_ring_found_that_the_gas_passes_through": "Si₁₁O₁₁", "top_above_the_minima_on_its_two_sides,_at_the_relaxations'_settings_eV": [0.02, 0.32]}}, "cell 2": {"search": "The potential tried 71 windows and relaxed 13 hops among 26 sites, in 15,325 force calls. The path repeats after 11.5 Å. DFT was run at 2 of its 4 tops, and at 0 of rival paths. It found a dip beside the highest, and so searched on beyond that.", "highest_top": {"energy_above_the_free_gas_eV": {"r²SCAN+rVV10": 0.68, "rev-vdW-DF2": 0.8, "PBE0-D3(BJ)": 0.89, "r²SCAN": 0.95}, "r²SCAN+rVV10": {"it_is": "a converged saddle", "zero-point_energy_above_the_free_gas's_eV": 0.06, "gas's_wavenumbers_per_cm": [160, 220, 260, 340, 1930], "gas's_bonds_Å": [1.17], "nearest_contacts_Å": "N···O 2.52, N···O 2.54, O···O 2.58, O···O 2.62, O···O 2.67, N···Si 2.91", "gas's_Bader_charge": -0.06, "gas's_share_of_its_free_spin": 0.97, "from_its_centre_to_the_untouched_film's_nearest_atom_Å": 2.3, "film's_largest_move_Å": "O 0.26", "film's_strain_energy_eV": 0.31, "film's_bonds_changed": "none", "gas's_atoms_from_its_centre_Å": "N 0.61 -0.10 0.09; O -0.53 0.09 -0.08", "film's_atoms_within_4_Å_of_that_centre": "O 0.22 2.30 1.01; O -0.48 -2.58 0.09; O -0.67 -1.21 -2.35; O 1.00 0.22 2.58; O 1.79 -0.71 -2.04; Si 0.07 1.56 2.42; O 0.28 1.33 -2.64; Si 0.51 -0.25 -2.92; Si -0.81 -2.59 -1.49; O -1.48 1.08 2.54; O -0.98 -1.51 2.63; Si 0.59 -1.32 2.99; O 1.25 -2.53 2.13; Si -2.10 -0.39 2.84; Si 0.41 -3.49 1.11; O -0.30 3.54 -1.18; Si 0.16 3.77 0.36; Si -0.02 2.93 -2.66; Si 3.09 -1.65 -1.92; O -3.41 -0.70 1.96"}}, "barrier_to_diffusion_eV": {"r²SCAN+rVV10": 1.01, "rev-vdW-DF2": 1.1, "PBE0-D3(BJ)": 1.18, "r²SCAN": 1.07}, "the_step_across_that_top_in_r²SCAN+rVV10": {"gas's_move_Å": 3.9, "film's_largest_move_Å": 0.3, "smallest_ring_found_that_the_gas_passes_through": "Si₇O₇", "top_above_the_minima_on_its_two_sides,_at_the_relaxations'_settings_eV": [0.02, 1.0]}}, "cell 3": {"search": "The potential tried 71 windows and relaxed 22 hops among 33 sites, in 19,691 force calls. The path repeats after 11.6 Å. DFT was run at 1 of its 4 tops, and at 0 of rival paths.", "highest_top": {"energy_above_the_free_gas_eV": {"r²SCAN+rVV10": 0.37, "rev-vdW-DF2": 0.53, "PBE0-D3(BJ)": 0.57, "r²SCAN": 0.64}, "r²SCAN+rVV10": {"it_is": "a converged saddle", "zero-point_energy_above_the_free_gas's_eV": 0.05, "gas's_wavenumbers_per_cm": [170, 190, 190, 250, 1970], "gas's_bonds_Å": [1.166], "nearest_contacts_Å": "N···O 2.56, N···O 2.58, O···O 2.59, O···O 2.78, O···O 2.87, O···O 2.88", "gas's_Bader_charge": -0.04, "gas's_share_of_its_free_spin": 0.97, "from_its_centre_to_the_untouched_film's_nearest_atom_Å": 2.33, "film's_largest_move_Å": "O 0.20", "film's_strain_energy_eV": 0.16, "film's_bonds_changed": "none", "gas's_atoms_from_its_centre_Å": "N 0.22 -0.43 -0.39; O -0.19 0.38 0.34", "film's_atoms_within_4_Å_of_that_centre": "O -0.97 1.20 -1.96; O 0.84 -1.74 1.75; O -1.79 -1.75 1.14; O 2.23 1.62 -0.57; O 1.66 1.13 1.99; Si 2.73 0.91 0.79; Si -2.47 1.10 -1.34; O -2.84 -0.40 -0.98; O 2.93 -0.69 0.63; Si -0.65 -2.15 2.21; Si -2.57 -1.84 -0.27; O -2.53 2.02 0.00; Si 2.42 -1.93 1.55; O -1.68 -2.76 -1.27; O -0.28 -1.56 -3.19; O -0.43 3.55 0.32; Si -0.21 2.00 -3.14; O -0.96 -1.35 3.58; O 1.02 2.85 -2.53; Si 2.17 3.01 -1.40"}}, "barrier_to_diffusion_eV": {"r²SCAN+rVV10": 0.73, "rev-vdW-DF2": 0.79, "PBE0-D3(BJ)": 0.82, "r²SCAN": 0.76}, "the_step_across_that_top_in_r²SCAN+rVV10": {"gas's_move_Å": 4.0, "film's_largest_move_Å": 0.3, "smallest_ring_found_that_the_gas_passes_through": "Si₇O₇", "top_above_the_minima_on_its_two_sides,_at_the_relaxations'_settings_eV": [0.3, 0.3]}}, "cell 4": {"search": "The potential tried 71 windows and relaxed 11 hops among 52 sites, in 13,746 force calls. The path repeats after 12.3 Å. DFT was run at 2 of its 4 tops, and at 0 of rival paths.", "highest_top": {"energy_above_the_free_gas_eV": {"r²SCAN+rVV10": 0.27, "rev-vdW-DF2": 0.42, "PBE0-D3(BJ)": 0.42, "r²SCAN": 0.51}, "r²SCAN+rVV10": {"it_is": "a converged saddle", "zero-point_energy_above_the_free_gas's_eV": 0.05, "gas's_wavenumbers_per_cm": [160, 190, 230, 240, 1960], "gas's_bonds_Å": [1.168], "nearest_contacts_Å": "N···O 2.50, O···O 2.70, N···O 2.77, O···O 2.79, N···O 2.80, O···O 2.96", "gas's_Bader_charge": -0.02, "gas's_share_of_its_free_spin": 0.97, "from_its_centre_to_the_untouched_film's_nearest_atom_Å": 2.37, "film's_largest_move_Å": "O 0.16", "film's_strain_energy_eV": 0.1, "film's_bonds_changed": "none", "gas's_atoms_from_its_centre_Å": "N -0.53 0.30 -0.14; O 0.46 -0.26 0.12", "film's_atoms_within_4_Å_of_that_centre": "O 0.47 0.37 -2.43; O -0.44 0.40 2.58; O 0.91 2.30 1.12; O -1.34 -1.83 1.56; O -1.30 -2.25 -1.01; Si 0.54 1.68 2.59; O 2.11 2.06 -1.27; Si -0.78 -1.15 2.89; Si 1.98 0.94 -2.42; Si 2.32 2.31 0.29; O 1.34 -2.79 -1.15; Si -1.93 -2.76 0.40; Si -0.09 -2.83 -1.91; Si -0.28 -0.49 -3.58; O 3.32 1.23 1.05; O 3.05 -0.23 -2.08; O -1.85 -0.30 -3.36; O 0.04 -2.05 -3.33; O 1.95 1.25 3.25"}}, "barrier_to_diffusion_eV": {"r²SCAN+rVV10": 0.65, "rev-vdW-DF2": 0.72, "PBE0-D3(BJ)": 0.69, "r²SCAN": 0.64}, "the_step_across_that_top_in_r²SCAN+rVV10": {"gas's_move_Å": 6.4, "film's_largest_move_Å": 0.1, "smallest_ring_found_that_the_gas_passes_through": "Si₇O₇", "top_above_the_minima_on_its_two_sides,_at_the_relaxations'_settings_eV": [0.53, 0.47]}}, "cell 5": {"search": "The potential tried 71 windows and relaxed 18 hops among 40 sites, in 18,005 force calls. The path repeats after 11.9 Å. DFT was run at 1 of its 4 tops, and at 0 of rival paths.", "highest_top": {"energy_above_the_free_gas_eV": {"r²SCAN+rVV10": 0.64, "rev-vdW-DF2": 0.76, "PBE0-D3(BJ)": 0.79, "r²SCAN": 0.89}, "r²SCAN+rVV10": {"it_is": "a converged saddle", "zero-point_energy_above_the_free_gas's_eV": 0.05, "gas's_wavenumbers_per_cm": [110, 160, 270, 320, 1950], "gas's_bonds_Å": [1.167], "nearest_contacts_Å": "N···O 2.42, N···O 2.48, O···O 2.53, O···O 2.54, O···O 2.92, O···Si 2.93", "gas's_Bader_charge": -0.04, "gas's_share_of_its_free_spin": 0.96, "from_its_centre_to_the_untouched_film's_nearest_atom_Å": 2.1, "film's_largest_move_Å": "O 0.47", "film's_strain_energy_eV": 0.42, "film's_bonds_changed": "none", "gas's_atoms_from_its_centre_Å": "N 0.40 0.47 0.07; O -0.35 -0.41 -0.06", "film's_atoms_within_4_Å_of_that_centre": "O 1.47 -1.53 -1.40; O 0.24 0.75 2.47; O -2.10 0.85 1.29; O 0.76 0.89 -2.35; Si 1.82 -0.32 -2.44; Si -2.90 1.04 -0.08; Si -1.33 1.09 2.66; O -2.21 2.13 -1.05; O -3.16 -0.36 -0.85; Si 1.27 -0.18 3.27; O 1.91 -2.84 0.89; Si 2.45 -2.54 -0.61; O 2.66 -0.39 2.48; O 3.27 0.28 -1.98; O 0.57 -1.61 3.45; Si 0.50 2.16 -3.33"}}, "barrier_to_diffusion_eV": {"r²SCAN+rVV10": 0.99, "rev-vdW-DF2": 1.05, "PBE0-D3(BJ)": 1.06, "r²SCAN": 1.0}, "the_step_across_that_top_in_r²SCAN+rVV10": {"gas's_move_Å": 6.2, "film's_largest_move_Å": 0.0, "smallest_ring_found_that_the_gas_passes_through": "Si₈O₈", "larger_ring_found_around_the_gas_at_the_top": "Si₉O₉", "top_above_the_minima_on_its_two_sides,_at_the_relaxations'_settings_eV": [0.97, 0.99]}}}, "notes_on_the_results": {"doubts": ["In cell 4, r²SCAN+rVV10 confirmed no saddle at 1 of the path's tops, and slid well aside and below the proposal there, so the value may be too low."]}, "run_times": ["r²SCAN+rVV10 relaxation and vibrations of the free gas, in VASP (2 atoms): 623 s on 16 vCPUs (Intel Xeon).", "single points in r²SCAN+rVV10, then rev-vdW-DF2, then r²SCAN, then PBE0-D3(BJ), in VASP, 16 runs (2 to 110 atoms): 379 to 4,084 s each on 16 vCPUs (AMD EPYC, Intel Xeon).", "r²SCAN+rVV10 relaxation of the film alone, in VASP, 6 runs (108 atoms): 242 to 723 s each on 16 vCPUs (AMD EPYC, Intel Xeon).", "the search for sites and paths with the learned potential PET-MAD-S 1.6, 5 runs (110 atoms): 1,790 to 3,266 s each on 16 vCPUs (AMD EPYC, Intel Xeon).", "r²SCAN+rVV10 relaxation of the gas at a site, in VASP, 36 runs (110 atoms): 275 to 2,506 s each on 16 vCPUs (AMD EPYC, Intel Xeon).", "r²SCAN+rVV10 search for the saddle at a top, in VASP, 18 runs (110 atoms): 867 to 8,885 s each on 16 vCPUs (AMD EPYC, Intel Xeon).", "r²SCAN+rVV10 relaxations from both sides of the highest top, in VASP, 6 runs (110 atoms): 1,613 to 5,057 s each on 16 vCPUs (AMD EPYC, Intel Xeon).", "single points in r²SCAN+rVV10, in VASP, 10 runs (108 atoms): 192 to 372 s each on 16 vCPUs (AMD EPYC, Intel Xeon).", "r²SCAN+rVV10 vibrations of the gas in the held film, in VASP, 10 runs (110 atoms): 1,292 to 3,482 s each on 16 vCPUs (AMD EPYC, Intel Xeon)."]}